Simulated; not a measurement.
{"formula": "NaLiMoO4", "space_group": "Cmcm", "property": "band gap", "method": {"name": "HSE06, without phonons or spin–orbit coupling, but for the values that name the coupling", "program": "dft"}, "notes": ["HSE06's band edges were sought on its k-mesh, at points where the ground state's bands lie at or near their edges, and where its own levels pointed to a narrower gap. So a place that symmetry doesn't fix is usually taken from those bands, and is only rough.", "Coordinates of k are in the reciprocal axes of the conventional cell."], "structure": {"cell": {"a": 6.26, "b": 9.247, "c": 6.461}, "sites": [["Na", "4a", 0, 0, 0], ["Li", "4c", 0, 0.3391, 0.25], ["Mo", "4c", 0, 0.6362, 0.25], ["O", "8f", 0, 0.2567, 0.5234], ["O", "8g", 0.2197, 0.5153, 0.25]], "relaxed_in": "r²SCAN", "starting_structure": "a calculated one from the Alexandria database"}, "values": {"band_gap_eV": 5.78, "gap_type": "indirect", "valence_top_at": "zone-boundary point k = (0, 1, 0)", "conduction_bottom_at": "Γ", "least_direct_gap_eV": 5.9, "least_direct_gap_at": "near k = (0, 0.43, 0.11)", "band_gap_with_spin_orbit_eV": 5.78}, "ground_state": {"method": "r²SCAN", "program": "dft", "energy_above_hull_meV_per_atom": 33, "band_gap_eV": 4.65, "magnetic_order": "none"}, "notes_on_the_results": {"notes": ["Spin–orbit coupling doesn't change the gap in r²SCAN on this structure, and so is taken not to change HSE06's."], "on_the_method": {"known_error": "In our tests on 35 oxides of early transition metals to which it gave over 4 eV, HSE06's gap was always wider than the measured one, mostly an edge of absorption, by 1.0 eV on average."}}, "run_times": {"this_property": ["HSE06 single point with band energies (14 atoms, 36 k-points, bands at 4 k-points): 12 s on 16 vCPUs (Intel Xeon).", "r²SCAN+SOC single point with band energies (14 atoms, 48 k-points, with a search for the band edges over many further k-points): 9 s on 16 vCPUs (Intel Xeon).", "Together these used 5.6 vCPU-minutes.", "Of these, the runs added for a study of the band edges with spin–orbit coupling (methods run: r²SCAN+SOC) used 2.4 vCPU-minutes.", "A calculation may also rest on runs that weren't added for it."]}}